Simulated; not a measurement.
{"formula": "Ca2InBi2", "space_group": "P6_3/mmc", "property": "electric field gradients and quadrupole couplings", "method": {"name": "r²SCAN+rVV10", "program": "dft", "known_error": "In our tests on 74 crystals, 83 quadrupole couplings of various elements lay typically 10% from the measured ones, and within 25% four times in five, though small ones can be far off."}, "notes": ["The gradients are for atoms at rest. Vzz is the tensor's principal value of largest size. A coupling is the size of eQVzz/h, for the isotope's tabulated quadrupole moment Q (Stone, IAEA, INDC(NDS)-0833, 2021, and for Bi arXiv:2503.19488). A site's number counts its element's sites in the structure's order. The gradients are calculated with harder PAW data than usual, which can change the gradients at elements other than Bi by about a tenth.", "Spin–orbit coupling is left out, which can move the gradients at and beside In and Bi. In our tests it moved some heavy elements' by next to nothing, and Bi's in Bi₂Se₃ by over half."], "caution": "Some of these results are doubtful; see the notes after them.", "structure": {"cell": {"a": 5.146, "c": 13.628}, "sites": [["Ca", "4f", "1/3", "2/3", 0.6003], ["In", "2b", 0, 0, 0.25], ["Bi", "2a", 0, 0, 0], ["Bi", "2c", "1/3", "2/3", 0.25]], "relaxed_in": "r²SCAN+rVV10", "starting_structure": "a calculated one from the Alexandria database"}, "values": {"sites": {"Ca": {"Vzz_1e21_V_per_m2": 0.53, "asymmetry": 0.0, "isotope": "43Ca", "quadrupole_coupling_size_MHz": 0.522, "highest_NQR_line_MHz": 0.112}, "In": {"Vzz_1e21_V_per_m2": 5.39, "asymmetry": 0.0, "isotope": "115In", "quadrupole_coupling_size_MHz": 101, "highest_NQR_line_MHz": 16.8}, "Bi1": {"Vzz_1e21_V_per_m2": 67.9, "asymmetry": 0.0, "Vzz_axis": "along c (towards a neighbouring In)", "isotope": "209Bi", "quadrupole_coupling_size_MHz": 693, "highest_NQR_line_MHz": 116}, "Bi2": {"Vzz_1e21_V_per_m2": -59.2, "asymmetry": 0.0, "Vzz_axis": "along c", "isotope": "209Bi", "quadrupole_coupling_size_MHz": 604, "highest_NQR_line_MHz": 101}}}, "ground_state": {"method": "r²SCAN+rVV10", "program": "dft", "energy_above_hull_meV_per_atom": 108, "magnetic_order": "none"}, "notes_on_the_results": {"notes": ["By Löwdin's projections, Bi1's p orbital along the axis of Vzz holds 1.09 electrons, and the two across it 1.45 each on average; Bi2's p orbital along the axis of Vzz holds 1.43 electrons, and the two across it 1.08 each on average. These counts move charge from anions to cations, so they compare only between sites with like neighbours, and to about 0.03 electron. In our tests such counts followed large changes of a gradient, but not always those of about 10%.", "At Ca and In, a coarser mesh of k-points may change the gradient by up to a quarter, or by 0.04 × 10²¹ V/m² where it is small."]}, "run_times": {"this_property": ["r²SCAN+rVV10 single point with electric field gradients, 2 runs (10 atoms, 800 eV cutoff): 33 s (735 k-points) and 48 s (1,536 k-points) on 16 vCPUs (Intel Xeon).", "r²SCAN+rVV10 single point (10 atoms, 400 k-points): 28 s on 4 vCPUs (AMD EPYC).", "Together these used 23 vCPU-minutes."]}}